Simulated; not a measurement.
{"material": "amorphous SiO₂/largely crystalline HfO₂ with an oxide layer of 50% Mg and 50% Sc", "family": "dipole layers between amorphous silica and largely crystalline hafnia", "design": {"dopant": "Sc", "codopant": "Mg", "share": 50}, "added_cations_1e14_per_cm2": {"Mg": 3.63, "Sc": 3.63}, "method": "Learned potentials made this structure. NEP89 quenched the two films, and PET-MAD relaxed them, and then, with every mass set to 25 u, melted the middle of the stack at 5000 K, held it at 3200 K for 4.5 ps, cooled it to 1400 K in 9 ps and then to 100 K, and relaxed it. r²SCAN in our DFT code at 500 eV (PAW, Γ point, dipole correction) then relaxed it for up to 12 steps, towards 0.12 eV/Å. Atoms tagged 0 stayed where the potentials put them, and those tagged 2 moved as one body. The undoped stacks' and crystalline oxides' values were calculated beforehand in our DFT code, with the same PAW files. A threshold shift is the vacuum step of a blank, which is the same stack with a layer of HfO₂, less this stack's.", "check_against_measurements": {"summary": "This method missed its check against measured shifts twice. At first, against the stack with no layer, only three of La, Al, Y, Mg and Sc had the right sign, where four were asked. The blank was brought in after that, and Ti, Ta, Sr and three lanthanides were tried, the last with Y standing in for them in the melt. Differences between layers were then 0.32 V off (root mean square), where 0.25 was allowed and predicting no change gives 0.44. Against the blank, ten of the 11 shifts were too negative, and two of the three measured as positive weren't reproduced. The most negative shift was about twice the largest reported for it, and for the four new elements with negative measured shifts, differences were no better than predicting none. So the check supports a large change's direction, and not its size. Most measured doses are unknown, and two values are inferred from abstracts. The other elements, and the gap, thickness and energy, are unchecked.", "properties": {"threshold shift": {"bar": "missed, with differences between layers 0.32 V off, where 0.25 was allowed and predicting no change gives 0.44, and two of three measured positive shifts not reproduced", "least_change_taken_as_resolved": "0.75 V"}}}, "limits": "There is no silicon channel, gate metal or fixed charge, and the layer was put at the interface by hand. The potentials have no explicit long-range electrostatics. PET-MAD's energies favour large dipoles more than r²SCAN's do, so it probably exaggerates differences between layers. The slab's free faces can set its gap. The melt's height is fixed by an assumed volume for each oxide, which the added thickness mostly repeats.", "zero_of_the_shifts": "The blank only adds HfO₂ to HfO₂, which should shift nothing, yet its vacuum step lies 0.26 ± 0.05 V from that of the stack with no layer, for an unknown cause. So the zero of these shifts is unsure by about that much, and those from the blank were mostly more negative than the measured ones.", "cells": 128, "threshold_shift_V": {"mean": -0.277, "standard_error": 0.072}, "added_thickness_angstrom": {"mean": 1.809, "standard_error": 0.023}, "slab_gap_r2SCAN_plus_HSE06_opening_eV": {"mean": 4.989, "standard_error": 0.049}, "energy_per_cation_from_crystalline_oxide_eV": {"mean": 0.135, "standard_error": 0.03}, "single_cells_shifts_V": [1.22, -0.01, -1.14, -0.49, -1.31, 1.1, -0.83, 0.15, -0.79, -1.1, -0.24, -0.23, -1.07, -0.55, -0.47, -0.64, -0.36, -0.87, 0.47, 0.28, -1.36, -0.4, -0.97, -0.49, -0.56, -0.47, -0.01, -0.84, -2.01, -0.59, -0.53, -1.04, -1.12, -0.86, -0.12, -2.04, -1.67, 0.08, -0.23, 1.07, 0.01, 0.57, -0.12, -0.53, -0.67, 0.03, 0.94, 0.72, 0.83, -1.34, -0.16, -0.14, -1.28, 0.01, 0.82, 1.54, -0.54, 1.21, 0.13, -1.48, -0.4, 1.09, -0.86, -0.46, -0.24, -1.13, -0.46, -0.4, -0.84, 0.77, -0.39, 1.14, 1.06, -0.92, -0.29, -0.3, 0.25, -0.14, -1.89, -0.99, -1.86, 0.52, -0.21, -0.62, -0.09, -0.44, 0.12, 1.41, -0.61, -0.38, -0.4, -0.52, -0.03, -0.6, 0.58, 0.52, -1.21, -1.31, 0.47, -1.21, -0.28, -0.39, 0.73, 0.38, 0.69, -1.1, 1.0, 0.68, -0.22, -0.34, 0.89, 1.36, -0.51, 0.57, -0.95, 0.1, -0.77, -2.62, -1.23, 1.22, -1.13, -0.06, 0.48, -0.73, -0.18, -0.78, 0.07, -0.61], "report": "Means over 128 cells, each ± its standard error. Of its oxygens, 56% also bind Si and 53% Hf. Its depths have a standard deviation of 2.2 Å.\nSc: effective coordination number 4.7, with Sc–O bonds of 2.07 Å. Of its oxygens, 44% also bind Si and 62% Hf. Its depths have a standard deviation of 1.8 Å.\nAgainst the stack with no layer, Si–O–Si bridges change by −2.9 ± 0.2 a cell, and oxygens on just one Si by +6.0 ± 0.4. Against the blank, whose HfO₂ itself opens about two bridges, they change by −0.9 ± 0.2 and +1.9 ± 0.4.\nThickness added to the stack with no layer: +1.81 ± 0.02 Å. The melt was held 1.85 Å taller, by an assumed 25.5 Å³ for each added cation with its oxygen, so this thickness mostly repeats an input.\nGap of the whole slab: 4.99 ± 0.05 eV, against 5.09 in the blank. It is r²SCAN's mean of 3.95 eV, plus the 1.04 eV that HSE06 adds in 4 of the cells.\nIn r²SCAN the highest filled state lies 95% on O, with 30% in the two unmelted outer layers. In r²SCAN the lowest empty state lies 41% on O, 38% on Hf, 15% on Sc, with 54% in the two unmelted outer layers. A state's shares are as our DFT code divides it among the atoms, and another division would give other shares.\nEnergy to take in a cation from MgO (space group 225, relaxed in r²SCAN in VASP) and Sc₂O₃ (space group 206, relaxed in r²SCAN in VASP): +0.13 ± 0.03 eV. It includes what the fast quench leaves in the glass.\nr²SCAN's root mean square force on the melted atoms was 0.17 eV/Å before it relaxed them. The largest force left in a cell has a median of 0.10 eV/Å, and is at most 1.49.", "run_times": ["melt and quench of 2 cells with the learned potential PET-MAD, 64 runs (162 atoms): 2,001 to 4,975 s each on 4 vCPUs (AMD EPYC, Intel Xeon).", "r²SCAN relaxation in our DFT code, 128 runs (162 atoms): 108 to 693 s each on 16 vCPUs (AMD EPYC, Intel Xeon).", "HSE06 single point in our DFT code, 4 runs (162 atoms): 415 to 692 s each on 16 vCPUs (AMD EPYC)."]}